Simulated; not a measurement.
{"formula": "Sc2RuInC", "space_group": "P4/mmm", "property": "surface energy and work function", "of": {"face": "(1 0 0)", "terminations": ["ScRuC, with ScIn at 2.29 Å beneath it as cut", "ScIn, with ScRuC at 2.29 Å beneath it as cut"]}, "method": {"name": "r²SCAN on a slab", "program": "dft", "known_error": "In our r²SCAN tests, work functions were 0.2 eV too low on average and up to 0.7 (37 faces of 16 crystals), and five elements' mean surface energies within 21% of measurement; compounds' are untested."}, "notes": ["The surface stress is rough: in our test on one face of a metal, it went from 0.8 to 1.9 N/m with the mesh and the thickness.", "The slab's two sides differ, so its energy and stress are their means, and any pair of numbers is in the order of the terminations.", "The slab is bare and stoichiometric. A learned potential (PET-OMat) chose its cut and starting positions, from which r²SCAN relaxed it, with its middle held. A reconstruction may have been missed, and no other thickness was tried."], "structure": {"cell": {"a": 4.587, "c": 3.951}, "sites": [["Sc", "2e", 0, 0.5, 0.5], ["Ru", "1a", 0, 0, 0], ["In", "1c", 0.5, 0.5, 0], ["C", "1b", 0, 0, 0.5]], "relaxed_in": "r²SCAN", "starting_structure": "a calculated one from the Alexandria database", "slab": {"atoms": 15, "thickness_A": 13.8, "surface_cell": {"a": 3.95, "b": 4.59, "gamma": 90.0}}}, "values": {"mean_surface_energy_J_per_m2": 1.29, "work_function_eV": [3.56, 3.94], "mean_tensile_surface_stress_averaged_over_directions_N_per_m": 2.6, "outer_atoms_move_out_from_slab_middle_A": [{"Sc": 0.21, "Ru": -0.23, "C": 0.04}, {"Sc": -0.04, "In": -0.01}]}, "ground_state": {"method": "r²SCAN", "program": "dft", "energy_above_hull_meV_per_atom": 12, "magnetic_order": "none"}, "notes_on_the_results": {"notes": ["The cut breaks 11.0 Ru–In (3.24 Å), 11.0 Sc–In (3.03 Å), 11.0 Sc–Ru (3.03 Å), 11.0 Sc–Sc (3.24 Å) and 5.5 Sc–C (2.29 Å) bonds per nm², for the two new faces together."]}, "run_times": {"this_property": ["The learned potential PET-OMat, first guess at the structure, which DFT may not use (5 atoms): 14 s on 4 vCPUs (Intel Xeon).", "The learned potential PET-OMat, screening and relaxations of candidate slabs, 3 runs (at most 112 atoms): from 34 s (1 face) to 4.0 min (12 faces) on 16 vCPUs, summing to 5.3 min.", "r²SCAN relaxation in a fixed cell, 4 runs (cell with vacuum): from 31 s (15 atoms, 80 k-points, 5 steps) to 2.1 min (25 atoms, 60 k-points, 7 steps) on 16 vCPUs (Intel Xeon), summing to 4.1 min.", "r²SCAN single point, 4 runs (cell with vacuum): from 22 s (20 atoms, 144 k-points) to 1.7 min (25 atoms, 126 k-points) on 16 vCPUs, summing to 4.4 min.", "r²SCAN single point, 3 runs (5 atoms): from 18 s (2,448 k-points) to 45 s (2,520 k-points) on 4 vCPUs (Intel Xeon), summing to 92 s.", "Together these used 3.8 vCPU-hours.", "These runs were for 4 cuts of its faces together."]}}